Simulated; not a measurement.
{"formula": "Mg5NbIr6", "space_group": "Immm", "property": "orbital make-up of the electronic states", "method": {"name": "r²SCAN, with Löwdin's projections of the states", "program": "our DFT code", "known_error": "In our tests on 61 crystals, our DFT code and VASP agreed within 0.05 eV on a centre and 1 point on a share nine times in ten, but another choice of orbitals often changes a share by 10 to 60% of itself, and typically moves a centre by 0.1 eV, or by 0.3 for an early metal's d and 0.7 for a metal's p."}, "notes": ["Our DFT code projects the states on free atoms' orbitals, made orthogonal by Löwdin's method, and our own script averages over energy, so counts and shares are approximate.", "A shell's centre is the mean energy of the middle 80% of its filled states, over all its element's atoms, and its marks are the means around their 10% and 90% points. Its count includes its share of the bonds, so a formally empty shell has one too.", "Energies are from the Fermi level, and states are counted down to −12 eV, or −17 for Nb 4d. A shell may have gaps between its marks, so its centre is a mean and needn't be a level. Weight in a distant band can pull a mark far out, and the centre too.", "Densities of states are of both spins, and are converged to about 5%, except beside narrow peaks and in dips. Those at the Fermi level are averaged over about 0.1 eV, so beside a steep edge they take in its tail.", "These states are calculated without spin–orbit coupling, which would split Ir 5d."], "caution": "Some of these results are doubtful; see the notes after them.", "values": {"filled_shells": {"Nb 4d": {"electrons_per_atom": 4.1, "centre_eV": -3.61, "lower_mark_eV": -5.2, "upper_mark_eV": -1.2}, "Ir 5d": {"electrons_per_atom": 8.4, "centre_eV": -2.46, "lower_mark_eV": -4.4, "upper_mark_eV": -0.9}}, "states_at_the_fermi_level_per_eV_per_atom": 0.34, "mean_states_per_eV_per_atom_in_ranges_from_the_fermi_level": {"−1.5 to 0 eV": 0.93, "−0.3 to 0 eV": 0.34, "0 to 0.3 eV": 0.32, "0 to 1.5 eV": 0.24}, "shares_at_the_fermi_level_percent": {"Ir 5d": 50, "Nb 4d": 10, "the rest": 40}, "states_at_the_fermi_level_per_eV_per_atom_of_its_element": {"Nb 4d": 0.4, "Ir 5d": 0.34}}, "structure": {"cell": {"a": 4.385, "b": 6.235, "c": 13.116}, "sites": [["Mg", "2a", 0, 0, 0], ["Mg", "4i", 0, 0, 0.3305], ["Mg", "4j", 0.5, 0, 0.1672], ["Nb", "2d", 0.5, 0, 0.5], ["Ir", "4h", 0, 0.2472, 0.5], ["Ir", "8l", 0, 0.2521, 0.1644]], "relaxed_in": "r²SCAN", "starting_structure": "a calculated one from the Alexandria database"}, "ground_state": {"method": "r²SCAN", "program": "our DFT code", "energy_above_hull_meV_per_atom": 20, "magnetic_order": "none"}, "notes_on_the_results": {"notes": ["Within 1.5 eV of the Fermi level the density of states, per eV and atom and averaged over about 0.1 eV, is highest (1.54) at −1.40 eV. Within 1.5 eV of the Fermi level it is lowest (0.12) at +1.05 eV.", "The rest of the states lies in shells that aren't named, such as most elements' outer s, or in no orbital, as between the atoms. At the Fermi level it is so large that the named shells are a poor description. Most metals' empty p shells aren't projected on, so their neighbours' counts and shares take in part of that weight."]}, "run_times": {"this_property": ["Our DFT code, r²SCAN single point with density of states (12 atoms, 9×9×9 k-mesh, 16×16×16 k-mesh for the density of states): 2.2 min on 16 vCPUs (Intel Xeon)."]}}